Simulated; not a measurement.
{"material": "amorphous SiO₂/largely crystalline HfO₂ with an oxide layer of 50% Al and 50% Po", "family": "dipole layers between amorphous silica and largely crystalline hafnia", "design": {"dopant": "Al", "codopant": "Po", "share": 50}, "added_cations_1e14_per_cm2": {"Al": 3.63, "Po": 3.63}, "method": "Learned potentials made this structure. NEP89 quenched the two films, and PET-MAD relaxed them, and then, with every mass set to 25 u, melted the middle of the stack at 5000 K, held it at 3200 K for 4.5 ps, cooled it to 1400 K in 9 ps and then to 100 K, and relaxed it. r²SCAN at 500 eV (PAW, Γ point, dipole correction) then relaxed it for up to 12 steps, towards 0.12 eV/Å. Atoms tagged 0 stayed where the potentials put them, and those tagged 2 moved as one body. The undoped stacks' and crystalline oxides' values were calculated beforehand in the DFT code, with the same PAW files. A threshold shift is the vacuum step of a blank, which is the same stack with a layer of HfO₂, less this stack's.", "check_against_measurements": "This method missed its check: for six elements, differences between mean shifts were 0.32 V off, where 0.25 was allowed and predicting no change gives 0.44. That supports a large change's direction, and not its size. The other quantities are unchecked. Measured with Al alone, in other stacks: +40 mV for each 10¹⁴/cm² (Suarez-Segovia et al., IEEE Electron Device Letters), and +0.12 V for 0.56 nm of its oxide (Zheng et al., IEEE Transactions on Electron Devices, 2022). No measured shift was compared for Po.", "limits": "There is no silicon channel, gate metal or fixed charge, and the layer was put at the interface by hand. The potentials have no explicit long-range electrostatics. PET-MAD's energies favour large dipoles more than r²SCAN's do, so it probably exaggerates differences between layers. The slab's free faces can set its gap. The melt's height is fixed by an assumed volume for each oxide, which the added thickness mostly repeats.", "note": "This is one small glass. Its step scatters from glass to glass by 0.6 to 1.2 V, depending on the layer, so only the mean of many is a prediction. A state's shares are as the DFT code divides it among the atoms, and another division would give other shares.", "zero_of_the_shifts": "The blank only adds HfO₂ to HfO₂, which should shift nothing, yet its vacuum step lies 0.26 ± 0.05 V from that of the stack with no layer, for an unknown cause. So the zero of these shifts is unsure by about that much, and those from the blank were mostly more negative than the measured ones.", "threshold_shift_of_all_cells_V": {"mean": -0.625, "standard_error": 0.078, "cells": 123, "mean_from_the_stack_with_no_layer": -0.358}, "r2SCAN": {"vacuum_step_hafnia_less_silica_eV": -1.607, "slab_gap_eV": 3.207, "highest_filled_state_shares": {"Si": 0.0, "O": 0.94, "Hf": 0.06, "Po": 0.0, "Al": 0.0}, "lowest_empty_state_shares": {"Si": 0.0, "O": 0.46, "Hf": 0.28, "Po": 0.26, "Al": 0.0}, "threshold_shift_V": -0.226, "largest_force_left_eV_per_angstrom": 0.713, "dopants": {"Al": {"effective_coordination_number": 3.93, "oxygen_bond_angstrom": 1.769, "share_of_its_oxygens_on_Si": 0.53, "share_of_its_oxygens_on_Hf": 0.4}, "Po": {"effective_coordination_number": 3.87, "oxygen_bond_angstrom": 2.098, "share_of_its_oxygens_on_Si": 0.5, "share_of_its_oxygens_on_Hf": 0.5}}, "Si_O_Si_bridges": 38, "oxygens_on_one_Si": 20, "O_O_bonds": 0}, "structure_from_the_learned_potentials": {"cell_angstrom": [10.5, 10.5, 29.0], "elements": "Si O O O O Si O Si O O O O O O O O Si O O O O Si Si O Si Si Si Si O O O O O O O O O Si O O O Si Si O O O Si O Si Si Si Si O O Si O O O O O O O Si Si O O Si Si O Si O O Hf O O O Hf O O Hf O Hf Hf Hf O O O Hf Hf Hf O O O O O O O O O O O Hf O Hf Hf O O O Hf Hf O Hf O Hf O O O O O Hf Hf O O O O O Hf O O O O Hf Hf O Hf O O O O O O O Hf Hf O Po O O Al Al O O O Po O O Al Po O O O Po O Al O O", "tags": "1111100110011010000000000111011101111111110010011001101101101011000000012121111111212112121212121221222211211111112122222122211122122111222212221111111111111111111111", "positions_angstrom": [[10.128, 2.085, 13.4], [7.655, 1.458, 11.251], [4.68, 5.382, 11.133], [9.997, 7.087, 11.475], [3.922, 10.413, 10.327], [8.188, 0.898, 6.834], [1.486, 5.811, 5.185], [2.628, 9.705, 10.964], [8.901, 5.826, 13.402], [5.612, 6.841, 7.182], [10.018, 4.666, 8.445], [7.262, 4.869, 11.71], [7.117, 2.761, 15.827], [2.063, 1.444, 7.805], [8.802, 9.505, 10.393], [3.98, 1.221, 5.857], [5.26, 0.381, 6.427], [0.76, 6.857, 7.501], [5.217, 0.581, 8.028], [10.128, 4.132, 5.938], [8.543, 2.496, 7.161], [6.962, 6.324, 7.98], [1.515, 7.2, 6.094], [6.756, 0.891, 6.022], [4.861, 9.972, 9.136], [0.394, 5.72, 11.256], [8.676, 4.542, 12.423], [7.788, 9.189, 9.201], [9.312, 0.175, 5.86], [1.032, 2.906, 13.38], [7.626, 8.027, 13.014], [1.311, 5.479, 12.608], [3.102, 7.544, 6.308], [2.52, 10.102, 12.588], [5.339, 2.698, 18.075], [2.84, 8.068, 11.084], [6.239, 9.361, 9.757], [5.914, 3.214, 14.792], [1.478, 10.194, 9.996], [10.252, 1.411, 9.465], [6.49, 5.445, 9.27], [6.298, 2.06, 11.812], [1.259, 4.335, 5.899], [4.125, 8.691, 8.443], [1.293, 5.748, 9.894], [7.865, 5.227, 7.115], [2.407, 1.551, 6.175], [8.917, 3.189, 13.268], [6.655, 8.815, 14.075], [0.943, 5.465, 8.322], [9.067, 4.085, 7.194], [9.128, 7.349, 12.866], [5.061, 1.057, 12.093], [0.387, 9.993, 7.724], [0.09, 5.769, 16.336], [9.161, 2.078, 17.321], [1.448, 0.438, 5.479], [10.076, 0.933, 12.322], [5.77, 3.094, 10.629], [7.754, 7.709, 8.413], [6.358, 2.782, 13.3], [8.077, 10.421, 8.179], [6.066, 4.669, 10.63], [1.423, 4.397, 13.87], [0.643, 8.482, 5.542], [5.111, 9.277, 6.103], [0.287, 9.986, 6.101], [4.492, 8.036, 6.986], [2.027, 2.975, 5.441], [0.948, 0.635, 8.726], [1.867, 4.512, 7.402], [9.818, 4.507, 11.255], [8.719, 9.867, 22.276], [7.14, 10.31, 14.481], [4.838, 9.86, 23.762], [6.639, 4.846, 17.99], [8.086, 0.956, 15.783], [0.579, 9.834, 20.1], [0.946, 5.326, 17.676], [2.848, 6.445, 18.213], [6.129, 8.024, 15.371], [8.108, 6.196, 18.525], [0.884, 1.106, 23.373], [1.768, 0.812, 19.545], [7.604, 1.118, 21.993], [2.907, 4.387, 14.423], [6.931, 0.736, 17.62], [6.135, 1.113, 23.387], [0.382, 9.116, 17.039], [3.476, 6.351, 22.282], [3.354, 1.21, 18.199], [2.029, 9.853, 23.801], [3.962, 6.369, 19.993], [4.838, 6.355, 23.764], [1.492, 6.142, 19.948], [2.03, 6.351, 23.801], [1.675, 2.74, 16.484], [7.283, 6.367, 23.815], [2.033, 2.852, 23.8], [9.3, 6.412, 20.192], [4.888, 4.611, 21.799], [0.886, 8.104, 23.378], [4.884, 1.108, 21.801], [0.885, 4.604, 23.376], [3.548, 2.82, 16.99], [3.559, 9.161, 15.223], [4.841, 2.863, 23.756], [0.79, 0.473, 17.707], [7.452, 3.004, 18.061], [0.415, 7.848, 19.891], [4.428, 7.927, 17.954], [5.421, 7.909, 19.707], [5.595, 4.769, 14.892], [0.285, 4.505, 19.655], [10.131, 1.118, 21.789], [3.904, 2.857, 20.26], [10.135, 8.112, 21.794], [4.888, 8.103, 21.804], [10.088, 9.867, 23.747], [6.135, 4.613, 23.389], [8.721, 6.367, 22.282], [3.976, 6.808, 13.406], [7.606, 8.115, 21.996], [7.284, 2.864, 23.809], [7.281, 9.864, 23.806], [8.95, 4.204, 18.971], [5.206, 4.433, 19.568], [3.478, 10.218, 20.203], [2.357, 1.103, 21.985], [10.089, 6.361, 23.755], [4.62, 2.319, 15.312], [8.719, 2.868, 22.278], [3.474, 9.854, 22.284], [1.726, 8.187, 18.271], [4.989, 1.23, 19.581], [3.576, 6.542, 16.083], [10.133, 4.615, 21.793], [2.362, 8.102, 21.992], [7.606, 4.62, 21.998], [2.358, 4.603, 21.987], [1.029, 2.708, 19.721], [10.092, 2.863, 23.749], [6.137, 8.111, 23.391], [3.474, 2.855, 22.278], [0.389, 4.86, 15.042], [1.597, 8.262, 14.177], [9.928, 1.512, 14.968], [1.044, 9.809, 15.269], [0.262, 1.818, 16.636], [9.21, 0.711, 10.797], [10.052, 8.321, 13.746], [3.676, 4.576, 18.081], [8.916, 9.817, 16.727], [8.008, 9.841, 18.691], [7.077, 8.077, 18.341], [5.328, 9.168, 13.106], [4.559, 8.033, 16.166], [4.155, 0.295, 13.768], [0.718, 7.281, 15.936], [6.129, 9.924, 19.825], [6.481, 6.236, 19.984], [4.716, 7.371, 11.664], [9.053, 5.896, 16.746], [4.1, 5.593, 14.681], [9.631, 8.06, 18.363], [6.715, 2.745, 19.974]]}, "structure_after_r2SCAN": {"cell_angstrom": [10.5, 10.5, 29.0], "elements": "Si O O O O Si O Si O O O O O O O O Si O O O O Si Si O Si Si Si Si O O O O O O O O O Si O O O Si Si O O O Si O Si Si Si Si O O Si O O O O O O O Si Si O O Si Si O Si O O Hf O O O Hf O O Hf O Hf Hf Hf O O O Hf Hf Hf O O O O O O O O O O O Hf O Hf Hf O O O Hf Hf O Hf O Hf O O O O O Hf Hf O O O O O Hf O O O O Hf Hf O Hf O O O O O O O Hf Hf O Po O O Al Al O O O Po O O Al Po O O O Po O Al O O", "tags": "1111100110011010000000000111011101111111110010011001101101101011000000012121111111212112121212121221222211211111112122222122211122122111222212221111111111111111111111", "positions_angstrom": [[10.543, 2.224, 13.247], [7.754, 1.486, 11.264], [5.0, 5.557, 11.382], [10.306, 7.238, 11.46], [4.04, 10.491, 10.396], [8.188, 0.898, 6.834], [1.486, 5.811, 5.185], [2.716, 9.708, 10.911], [9.122, 5.978, 13.337], [5.612, 6.841, 7.182], [10.018, 4.666, 8.445], [7.592, 4.962, 11.59], [7.629, 2.881, 15.667], [2.063, 1.444, 7.805], [8.831, 9.52, 10.39], [3.98, 1.221, 5.857], [5.26, 0.381, 6.427], [0.76, 6.857, 7.501], [5.217, 0.581, 8.028], [10.128, 4.132, 5.938], [8.543, 2.496, 7.161], [6.962, 6.324, 7.98], [1.515, 7.2, 6.094], [6.756, 0.891, 6.022], [4.861, 9.972, 9.136], [0.666, 5.842, 11.224], [8.952, 4.644, 12.399], [7.811, 9.193, 9.194], [9.312, 0.175, 5.86], [1.447, 3.056, 13.139], [7.777, 8.147, 12.758], [1.646, 5.656, 12.529], [3.102, 7.544, 6.308], [2.452, 10.018, 12.488], [6.002, 2.881, 17.876], [3.089, 8.075, 11.01], [6.253, 9.351, 9.742], [6.336, 3.31, 14.749], [1.583, 10.159, 9.906], [10.271, 1.417, 9.459], [6.488, 5.498, 9.283], [6.453, 2.172, 11.856], [1.259, 4.335, 5.899], [4.125, 8.691, 8.443], [1.46, 5.799, 9.822], [7.865, 5.227, 7.115], [2.407, 1.551, 6.175], [9.3, 3.315, 13.256], [6.964, 9.033, 13.917], [0.943, 5.465, 8.322], [9.067, 4.085, 7.194], [9.291, 7.499, 12.757], [5.212, 1.279, 12.349], [0.387, 9.993, 7.724], [0.627, 5.89, 16.189], [9.776, 2.244, 17.123], [1.448, 0.438, 5.479], [10.3, 1.063, 12.208], [5.895, 3.205, 10.696], [7.754, 7.709, 8.413], [6.716, 3.077, 13.214], [8.077, 10.421, 8.179], [6.249, 4.765, 10.699], [1.84, 4.519, 13.736], [0.643, 8.482, 5.542], [5.111, 9.277, 6.103], [0.287, 9.986, 6.101], [4.492, 8.036, 6.986], [2.027, 2.975, 5.441], [0.948, 0.635, 8.726], [1.867, 4.512, 7.402], [10.113, 4.63, 11.261], [9.54, 10.081, 22.137], [7.68, 10.446, 14.277], [5.66, 10.074, 23.623], [7.301, 5.044, 17.89], [8.64, 1.071, 15.579], [1.224, 10.025, 19.913], [1.548, 5.51, 17.507], [3.557, 6.664, 18.132], [6.654, 8.116, 15.197], [8.792, 6.384, 18.425], [1.706, 1.319, 23.234], [2.441, 0.99, 19.392], [8.425, 1.332, 21.854], [3.318, 4.627, 14.284], [7.58, 0.866, 17.416], [6.957, 1.327, 23.247], [1.073, 9.225, 16.801], [4.297, 6.565, 22.143], [3.993, 1.445, 18.104], [2.851, 10.067, 23.661], [4.721, 6.565, 19.902], [5.66, 6.568, 23.624], [2.218, 6.348, 19.78], [2.852, 6.564, 23.662], [2.315, 2.829, 16.255], [8.105, 6.58, 23.675], [2.855, 3.066, 23.66], [10.056, 6.606, 20.043], [5.71, 4.824, 21.659], [1.708, 8.318, 23.238], [5.706, 1.322, 21.662], [1.707, 4.817, 23.237], [4.14, 3.024, 16.931], [4.712, 9.925, 15.673], [5.663, 3.076, 23.616], [1.451, 0.594, 17.498], [8.111, 3.203, 17.88], [1.105, 8.043, 19.705], [5.132, 8.115, 17.931], [6.202, 8.124, 19.612], [5.829, 4.784, 15.094], [0.991, 4.705, 19.476], [10.953, 1.331, 21.65], [4.668, 3.069, 20.118], [10.957, 8.326, 21.654], [5.71, 8.317, 21.665], [10.91, 10.081, 23.608], [6.956, 4.827, 23.249], [9.543, 6.58, 22.143], [4.242, 7.094, 13.446], [8.428, 8.329, 21.857], [8.106, 3.078, 23.669], [8.102, 10.078, 23.666], [9.637, 4.376, 18.86], [5.904, 4.649, 19.448], [4.215, 10.427, 20.054], [3.179, 1.317, 21.846], [10.911, 6.575, 23.616], [5.095, 2.278, 15.189], [9.541, 3.081, 22.138], [4.296, 10.068, 22.144], [2.398, 8.382, 18.063], [5.714, 1.415, 19.43], [4.123, 6.901, 16.042], [10.954, 4.829, 21.653], [3.183, 8.316, 21.853], [8.427, 4.834, 21.858], [3.179, 4.816, 21.848], [1.732, 2.898, 19.504], [10.913, 3.077, 23.61], [6.958, 8.324, 23.252], [4.295, 3.069, 22.139], [0.797, 4.882, 14.93], [1.723, 8.292, 13.698], [10.53, 1.6, 14.805], [1.925, 9.754, 15.018], [0.871, 1.947, 16.464], [9.276, 0.734, 10.789], [10.156, 8.537, 13.666], [4.307, 4.785, 17.988], [9.612, 9.997, 16.494], [8.74, 10.036, 18.459], [7.783, 8.266, 18.172], [5.535, 9.394, 13.134], [5.222, 8.344, 16.176], [4.265, 0.472, 13.995], [1.175, 7.368, 15.668], [6.922, 10.138, 19.696], [7.244, 6.445, 19.891], [4.962, 7.585, 11.679], [9.594, 5.993, 16.614], [4.485, 5.829, 14.69], [10.316, 8.242, 18.178], [7.406, 2.882, 19.77]]}, "run_times": ["melt and quench of 2 cells with the learned potential PET-MAD, 64 runs (166 atoms): 2,505 to 5,119 s each on 4 vCPUs (AMD EPYC, Intel Xeon).", "r²SCAN relaxation, 127 runs (166 atoms): 404 to 3,787 s each on 16 vCPUs (AMD EPYC, Intel Xeon).", "HSE06 single point, 4 runs (166 atoms): 652 to 1,815 s each on 16 vCPUs (AMD EPYC, Intel Xeon)."]}